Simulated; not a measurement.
{"formula": "Mg2InBi", "space_group": "P4/mmm", "property": "electric field gradients and quadrupole couplings", "method": {"name": "r²SCAN+rVV10", "program": "dft", "known_error": "In our tests on 74 crystals, 83 quadrupole couplings of various elements lay typically 10% from the measured ones, and within 25% four times in five, though small ones can be far off."}, "notes": ["The gradients are for atoms at rest. Vzz is the tensor's principal value of largest size. A coupling is the size of eQVzz/h, for the isotope's tabulated quadrupole moment Q (Stone, IAEA, INDC(NDS)-0833, 2021, and for Bi arXiv:2503.19488). The gradients are calculated with harder PAW data than usual, which can change the gradients at elements other than Bi by about a tenth.", "Spin–orbit coupling is left out, which can move the gradients at and beside In and Bi. In our tests it moved some heavy elements' by next to nothing, and Bi's in Bi₂Se₃ by over half."], "caution": "Some of these results are doubtful; see the notes after them.", "structure": {"cell": {"a": 4.832, "c": 4.215}, "sites": [["Mg", "2e", 0, 0.5, 0.5], ["In", "1a", 0, 0, 0], ["Bi", "1c", 0.5, 0.5, 0]], "relaxed_in": "r²SCAN+rVV10", "starting_structure": "a calculated one from the Alexandria database"}, "values": {"sites": {"Mg": {"Vzz_1e21_V_per_m2": -0.14, "asymmetry": 0.59, "isotope": "25Mg", "quadrupole_coupling_size_MHz": 0.694, "highest_NQR_line_MHz": 0.196}, "In": {"Vzz_1e21_V_per_m2": -7.27, "asymmetry": 0.0, "isotope": "115In", "quadrupole_coupling_size_MHz": 136, "highest_NQR_line_MHz": 22.6}, "Bi": {"Vzz_1e21_V_per_m2": -30.5, "asymmetry": 0.0, "Vzz_axis": "along c", "isotope": "209Bi", "quadrupole_coupling_size_MHz": 311, "highest_NQR_line_MHz": 51.8}}}, "ground_state": {"method": "r²SCAN+rVV10", "program": "dft", "energy_above_hull_meV_per_atom": 119, "magnetic_order": "none"}, "notes_on_the_results": {"notes": ["By Löwdin's projections, Bi's p orbital along the axis of Vzz holds 1.54 electrons, and the two across it 1.24 each on average. These counts move charge from anions to cations, so they compare only between sites with like neighbours, and to about 0.03 electron. In our tests such counts followed large changes of a gradient, but not always those of about 10%.", "At Mg and In, a coarser mesh of k-points may change the gradient by up to a quarter, or by 0.04 × 10²¹ V/m² where it is small."]}, "run_times": {"this_property": ["r²SCAN+rVV10 single point with electric field gradients, 2 runs (4 atoms, 800 eV cutoff): 18 s (4,056 k-points) and 53 s (10,368 k-points) on 16 vCPUs (Intel Xeon).", "r²SCAN+rVV10 single point (4 atoms, 2,178 k-points): 30 s on 4 vCPUs (Intel Xeon).", "Together these used 21 vCPU-minutes."]}}